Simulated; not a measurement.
{"formula": "ZnBeSe2", "space_group": "R3m", "property": "effective masses", "method": {"name": "r²SCAN without spin–orbit coupling or phonons, as the bare bands' conductivity masses, averaged over each edge's carriers at 300 K", "program": "The DFT code and BoltzTraP2 26.3.1", "known_error": "In our tests against HSE06 with spin–orbit coupling, r²SCAN's mean masses were 8% off for the electrons of 12 semiconductors and 13% off for the holes of nine, which were mostly too light."}, "notes": ["A carrier's mass is the harmonic mean over directions.", "The distance to the next band is the least at one k-point, among the states within 0.1 eV of the edge.", "Spin–orbit coupling splits a degenerate valence top, and can make the holes' density-of-states mass lighter.", "Coordinates of k are in the reciprocal axes of the conventional cell.", "The remaining notes are on the crystal's structure and ground state.", "The gap in r²SCAN is typically 20 to 30% too narrow, by our tests."], "caution": "Some of these results are doubtful; see the notes after them.", "structure": {"cell": {"a": 3.831, "c": 18.848}, "sites": [["Zn", "3a", 0, 0, 0], ["Be", "3a", 0, 0, 0.4991], ["Se", "3a", 0, 0, 0.1293], ["Se", "3a", 0, 0, 0.6169]], "relaxed_in": "r²SCAN", "starting_structure": "a calculated one from the Alexandria database"}, "values": {"electron_mass_mₑ": 0.35, "electron_masses_by_direction_mₑ": {"in the ab plane": 0.39, "along c": 0.28}, "electron_density_of_states_mass_mₑ": 0.9, "effective_density_of_conduction_states_at_300_K_per_cm3": 2.2e+19, "conduction_bottom_at": "Γ", "distance_to_the_next_conduction_band_eV": 0.51, "hole_mass_mₑ": 0.56, "hole_masses_by_direction_mₑ": {"in the ab plane": 0.42, "along c": 1.7}, "hole_density_of_states_mass_mₑ": 1.4, "effective_density_of_valence_states_at_300_K_per_cm3": 4.1e+19, "valence_top_at": "Γ", "distance_to_the_next_valence_band_eV": 0.0}, "ground_state": {"method": "r²SCAN", "program": "dft", "energy_above_hull_meV_per_atom": 42, "magnetic_order": "none"}, "notes_on_the_results": {"notes": ["Two bands meet at the valence top, to within 5 meV.", "HSE06 puts the conduction bottom at zone-boundary point k = (0, 0.5, 1), so the electrons' masses may differ from these."]}, "run_times": {"this_property": ["r²SCAN single point with band energies, 5 runs (4 atoms, 108 k-points): from 7 s (bands at 98 k-points) to 11 s (bands at 320 k-points) on 4 vCPUs (AMD EPYC), summing to 47 s.", "BoltzTraP2, band interpolation and Boltzmann transport (4 atoms, 4 bands, 600 irreducible k-points): 9 s on 4 vCPUs (AMD EPYC).", "Together these used 3.7 vCPU-minutes."]}}